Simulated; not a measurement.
{"formula": "Sr2GaSn", "space_group": "Amm2", "property": "Mössbauer parameters", "of": {"nucleus": "119Sn"}, "method": {"name": "r²SCAN", "program": "dft", "known_error": "In our tests its isomer shifts missed 27 measured ones by 0.12 mm/s on average, and its splittings were typically a quarter off, and too large for tin(II)."}, "notes": ["The parameters are for atoms at rest. Velocities are for the γ ray of 23.87 keV. The splitting has the sign of eQVzz, for the excited level's tabulated quadrupole moment Q of −132 mb (Stone, IAEA, INDC(NDS)-0833, 2021).", "The isomer shift is against CaSnO₃ or SnO₂, from the density at the nucleus by a straight line that is fitted to the measured shifts of 27 sites. How well it ranks similar crystals hasn't been tested.", "Spin–orbit coupling is left out, which can move the gradients at and beside Sn. In our tests it moved some heavy elements' by next to nothing, and Bi's in Bi₂Se₃ by over half.", "Where the asymmetry is near 1, the signs and Vzz's axis say little."], "structure": {"cell": {"a": 4.499, "b": 4.862, "c": 12.084}, "sites": [["Sr", "2a", 0, 0, 0], ["Sr", "2b", 0.5, 0, 0.2792], ["Ga", "2a", 0, 0, 0.712], ["Sn", "2b", 0.5, 0, 0.572]], "relaxed_in": "r²SCAN", "starting_structure": "a guess, made by putting other elements into another crystal's structure, and relaxing or resizing it with learned potentials"}, "values": {"sites": {"Sn": {"isomer_shift_mm_per_s": 1.89, "quadrupole_splitting_mm_per_s": 0.73, "Vzz_1e21_V_per_m2": -7.76, "asymmetry": 0.95, "Vzz_axis": "along b"}}}, "ground_state": {"method": "r²SCAN", "program": "dft", "energy_above_hull_meV_per_atom": 32, "magnetic_order": "none"}, "notes_on_the_results": {"notes": ["By Löwdin's projections, Sn's valence shell holds 1.27 s and 3.04 p electrons, of which the p orbital along the axis of Vzz holds 1.13 electrons, and the two across it 0.96 each on average. These counts move charge from anions to cations, so they compare only between sites with like neighbours, and to about 0.03 electron. In our tests an imbalance of under 0.2 electron followed the gradient poorly. In a few test crystals an s electron was worth about +3.6 mm/s of shift, and a p electron −0.4."]}, "run_times": {"this_property": ["r²SCAN single point with electric field gradients, 2 runs (4 atoms): 17 s (2,940 k-points) and 41 s (8,064 k-points) on 16 vCPUs (AMD EPYC).", "r²SCAN single point (4 atoms, 1,600 k-points): 45 s on 4 vCPUs (AMD EPYC).", "Together these used 18 vCPU-minutes."]}}